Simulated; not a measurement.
{"formula": "Ba3MgSb2O9", "space_group": "P6_3/mmc", "property": "point defect", "of": {"defect": "Sb on Mg's site"}, "method": {"name": "HSE06 supercell at one k-point, with the atoms held where r²SCAN left them after a search in PBEsol, and corrected for its size", "program": "VASP 6.6.1, with our DFT code for the band gap and the permittivities, and pydefect 0.10.1 for the correction"}, "notes": ["Charges from +3 to +1 were calculated, in a supercell of 90 atoms whose images lie 10.1 Å apart. There, at one mean-value k-point, away from Γ, VASP relaxed seven defect structures with PBEsol, and then, with r²SCAN, the best at each charge that the defect held. A relaxation stops, often at its first step in the second functional, once it is predicted to gain under 4 meV more in the first or 8 meV in the second, and that gain is counted. One that runs out of steps may have up to 50 meV left. The size correction (after Kumagai and Oba) uses a static permittivity of 16 to 20 by axis.", "VASP then ran HSE06 on three of the defect's structures and on the perfect cell, with the atoms held. Those are the states that were stable in r²SCAN or might become so, and the hybrid hasn't tested any other charge. The valence-band top is the perfect cell's highest level, moved by r²SCAN's step from its k-point to the true top, and the gap of 4.8 eV is HSE06's by our DFT code. These values leave out spin–orbit coupling, which hardly changes the ground state's gap.", "Only the nearest neighbours are listed, so longer bonds may be left out.", "The remaining notes are on the crystal's structure and ground state.", "The gap in r²SCAN is typically 20 to 30% too narrow, by our tests."], "caution": "Some of these results are doubtful; see the notes after them.", "values": {"host_band_gap_eV": 4.82, "stable_charges": null, "transition_levels": [{"charges": "+3/+1", "above_valence_band_eV": 2.62, "below_conduction_band_eV": 2.19}, {"charges": "+1/0", "above_valence_band_eV": null, "below_conduction_band_eV": null}]}, "structure": {"cell": {"a": 5.859, "c": 14.459}, "sites": [["Ba", "2b", 0, 0, 0.25], ["Ba", "4f", "1/3", "2/3", 0.0891], ["Mg", "2a", 0, 0, 0], ["Sb", "4f", "1/3", "2/3", 0.6512], ["O", "6h", 0.5185, 0.037, 0.25], ["O", "12k", 0.1692, 0.3384, 0.5837]], "relaxed_in": "r²SCAN", "starting_structure": "a measured one from the Crystallography Open Database"}, "ground_state": {"method": "r²SCAN", "program": "our DFT code", "energy_above_hull_meV_per_atom": 0, "magnetic_order": "none"}, "notes_on_the_results": {"notes": ["The study in r²SCAN has these doubts. No charge more negative than +1 was calculated. The defect may rearrange again to take more carriers, so which of those are stable isn't known. The hybrid ran only on its structures, so a level beside a charge of 0 isn't settled here either.", "As the Fermi level rises through the gap, the defect's charge seems to go from +3 to +1, then 0. (+3/+1) lies 2.62 eV above the valence-band top and 2.19 eV below the conduction-band bottom. It takes more than one electron at once (negative U), and there the charge +2 lies 0.20 eV higher. (+1/0) is shallow: no supercell had that charge, and a hydrogen-like model with a calculated band mass of 0.41 free-electron masses binds it by roughly 0.019 eV. No negative state was found to be stable in the gap.", "Counting from the valence-band top, the study from r²SCAN's energies, in the same gap, has (+3/+1) at 2.68 eV; (+1/0) shallow, about 0.019 eV from the conduction-band bottom by a hydrogen-like model. Not all of that study's levels are settled.", "At a charge of +3, it has 6 O at 1.99 Å, where Mg had 6 O at 2.10 Å. At a charge of +1, it has 6 O at 2.16 Å, where Mg had 6 O at 2.10 Å.", "No run was made at a charge of 0, so a deeper state there isn't ruled out. No run was made at a negative charge, since the search stops where PBEsol shows no level of the defect's own for more electrons, so such a state isn't ruled out. No search was made for a distortion that traps its electron on the host's atoms, and one so light is taken to stay free.", "HSE06 often makes so wide a gap too narrow, by a few tenths of an eV or, in the widest, by over 2 eV, so levels may lie further from one edge or both than is given, and one just inside the true gap may be missed."], "on_the_method": {"known_error": "This sort of defect wasn't checked systematically, but donors' levels deeper than 0.1 eV were 0.3 eV from measured ones on average, and anion vacancies' 0.5 eV."}}, "run_times": {"this_property": ["Our DFT code, HSE06 single point with band energies (30 atoms, 32 k-points, bands at 1 k-point): 1.9 min on 16 vCPUs (AMD EPYC).", "Our DFT code, r²SCAN single point with band energies (30 atoms, 50 k-points, bands at 4 k-points): 24 s on 4 vCPUs (AMD EPYC).", "Our DFT code, r²SCAN DFPT Γ-point phonons, permittivity and Born charges with their ground state (30 atoms, 32 k-points, further k-points of its own for the field's response): 2.5 min on 16 vCPUs (Intel Xeon).", "pydefect, finite-size charge corrections, 13 runs: 2 to 3 s each on 4 vCPUs, summing to 30 s.", "Its runs, timed or not, include those on the perfect crystal, and the semilocal search for the defect's structures."]}}